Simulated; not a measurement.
{"series": "Al0.75Sc0.25N with n La on cation sites, in a cell of 48 formula units, as a film at 0% strain", "what_changes": "the number n", "about": "These values are gathered from the members' own records, and the series may have further members that aren't given here. A pair of members is compared in the methods that have both. The methods disagree on it if two put it in opposite orders, each by more than any stated margin, and it's otherwise too close to tell if one is within that margin. Signs are counted likewise. A percentage is null where the mean size is within the margin. Agreement between methods doesn't show that they're right.", "quantities": [{"quantity": "the wurtzite phase's gap, in eV", "methods_and_checks": ["DFT, from structures that the learned potential PET-MAD proposed. Each semilocal functional has its own relaxations, and any other method is a single point on those of r²SCAN+rVV10. A film is a bulk cell, strained from its own composition's stress-free wurtzite phase. The gap counts a defect's level. The nearest checks against measurements follow. The HSE06 gap, against AlScN, AlBN, AlYN and ZnMgO films: 12% off on 13 values (mark 10%); the changes are 39% off; 7 of 8 go the right way. This missed our marks."], "members": [{"member": "n = 0 (Al36Sc12N48)", "r²SCAN+rVV10": 3.93, "r²SCAN": 3.97, "PBEsol": 3.43, "LDA": 3.4, "HSE06": 4.81}, {"member": "n = 4 (Al32Sc12La4N48)", "r²SCAN+rVV10": 2.94, "r²SCAN": 2.97, "PBEsol": 2.55, "LDA": 2.49, "HSE06": 3.77}, {"member": "n = 8 (Al28Sc12La8N48)", "r²SCAN+rVV10": 2.5, "r²SCAN": 2.54, "PBEsol": 2.08, "LDA": 2.11, "HSE06": 3.28}], "agreement": {"margin": 0.03, "all methods": {"on_each_member's_sign": {"agree": 3, "disagree": 0}, "on_each_pair's_order": {"agree": 3, "disagree": 0}}, "r²SCAN against r²SCAN+rVV10": {"on_each_member's_sign": {"agree": 3, "disagree": 0}, "on_each_pair's_order": {"agree": 3, "disagree": 0}, "mean_difference": 0.0367, "mean_absolute_difference_as_percent_of_the_mean_size": 1.2, "mean_absolute_difference_in_changes_between_members_as_percent_of_their_mean_size": 0.7}, "PBEsol against r²SCAN+rVV10": {"on_each_member's_sign": {"agree": 3, "disagree": 0}, "on_each_pair's_order": {"agree": 3, "disagree": 0}, "mean_difference": -0.437, "mean_absolute_difference_as_percent_of_the_mean_size": 14.0, "mean_absolute_difference_in_changes_between_members_as_percent_of_their_mean_size": 7.7}, "LDA against r²SCAN+rVV10": {"on_each_member's_sign": {"agree": 3, "disagree": 0}, "on_each_pair's_order": {"agree": 3, "disagree": 0}, "mean_difference": -0.457, "mean_absolute_difference_as_percent_of_the_mean_size": 14.6, "mean_absolute_difference_in_changes_between_members_as_percent_of_their_mean_size": 9.8}, "HSE06 against r²SCAN+rVV10": {"on_each_member's_sign": {"agree": 3, "disagree": 0}, "on_each_pair's_order": {"agree": 3, "disagree": 0}, "mean_difference": 0.83, "mean_absolute_difference_as_percent_of_the_mean_size": 26.6, "mean_absolute_difference_in_changes_between_members_as_percent_of_their_mean_size": 7.0}}}, {"quantity": "the barrier to uniform reversal by the layered hexagonal structure, in meV per formula unit", "methods_and_checks": ["DFT, from structures that the learned potential PET-MAD proposed. Each semilocal functional has its own relaxations, and any other method is a single point on those of r²SCAN+rVV10. A film is a bulk cell, strained from its own composition's stress-free wurtzite phase. A barrier is its top over the starting state, so it leaves out the larger climb from any lower structure on the way. Barriers have no measured values. The nearest checks against measurements follow, for r²SCAN+rVV10. The steepest slope of a uniform reversal's energy against its polarisation, in stress-free cells, against alloy films' coercive fields: 4.0 times as large on 9 values (mark 50%). This missed our marks. In clamped AlScN it's 6 times. Films switch by nuclei and moving walls. That slope's relative changes, against those of coercive fields: the changes are 39% off; 12 of 14 go the right way. This met our marks."], "members": [{"member": "n = 0 (Al36Sc12N48)", "r²SCAN+rVV10": 282.2, "r²SCAN": 291.5, "PBEsol": 240.2, "LDA": 236.5, "HSE06": 280.0}, {"member": "n = 4 (Al32Sc12La4N48)", "r²SCAN+rVV10": 343.7, "r²SCAN": 347.3, "PBEsol": 296.5, "LDA": 302.4, "HSE06": 338.0}, {"member": "n = 8 (Al28Sc12La8N48)", "r²SCAN+rVV10": 307.1, "r²SCAN": 307.0, "PBEsol": 270.0, "LDA": 274.1, "HSE06": 306.7}], "agreement": {"margin": 2.0, "all methods": {"on_each_member's_sign": {"agree": 3, "disagree": 0}, "on_each_pair's_order": {"agree": 3, "disagree": 0}}, "r²SCAN against r²SCAN+rVV10": {"on_each_member's_sign": {"agree": 3, "disagree": 0}, "on_each_pair's_order": {"agree": 3, "disagree": 0}, "mean_difference": 4.27, "mean_absolute_difference_as_percent_of_the_mean_size": 1.4, "mean_absolute_difference_in_changes_between_members_as_percent_of_their_mean_size": 15.3}, "PBEsol against r²SCAN+rVV10": {"on_each_member's_sign": {"agree": 3, "disagree": 0}, "on_each_pair's_order": {"agree": 3, "disagree": 0}, "mean_difference": -42.1, "mean_absolute_difference_as_percent_of_the_mean_size": 13.5, "mean_absolute_difference_in_changes_between_members_as_percent_of_their_mean_size": 16.4}, "LDA against r²SCAN+rVV10": {"on_each_member's_sign": {"agree": 3, "disagree": 0}, "on_each_pair's_order": {"agree": 3, "disagree": 0}, "mean_difference": -40.0, "mean_absolute_difference_as_percent_of_the_mean_size": 12.9, "mean_absolute_difference_in_changes_between_members_as_percent_of_their_mean_size": 20.7}, "HSE06 against r²SCAN+rVV10": {"on_each_member's_sign": {"agree": 3, "disagree": 0}, "on_each_pair's_order": {"agree": 3, "disagree": 0}, "mean_difference": -2.77, "mean_absolute_difference_as_percent_of_the_mean_size": 0.9, "mean_absolute_difference_in_changes_between_members_as_percent_of_their_mean_size": 8.6}}}, {"quantity": "the barrier on the lowest free path found, in meV per formula unit", "methods_and_checks": ["DFT, from structures that the learned potential PET-MAD proposed. Each semilocal functional has its own relaxations, and any other method is a single point on those of r²SCAN+rVV10. A film is a bulk cell, strained from its own composition's stress-free wurtzite phase. A barrier is its top over the starting state, so it leaves out the larger climb from any lower structure on the way. On a free path the rows of atoms needn't reverse in step, so its barrier depends on the cell's size. The main method is r²SCAN+rVV10. The other methods have only the saddle that is highest in the main one. Barriers have no measured values. The nearest checks against measurements follow, for r²SCAN+rVV10. The steepest slope of a uniform reversal's energy against its polarisation, in stress-free cells, against alloy films' coercive fields: 4.0 times as large on 9 values (mark 50%). This missed our marks. In clamped AlScN it's 6 times. Films switch by nuclei and moving walls. That slope's relative changes, against those of coercive fields: the changes are 39% off; 12 of 14 go the right way. This met our marks."], "members": [{"member": "n = 0 (Al36Sc12N48)", "r²SCAN+rVV10": 76.8, "r²SCAN": 74.4, "PBEsol": 73.4, "LDA": 75.9, "HSE06": 73.9}, {"member": "n = 4 (Al32Sc12La4N48)", "r²SCAN+rVV10": 62.7, "r²SCAN": 58.8, "PBEsol": 61.7, "LDA": 65.3, "HSE06": 58.4}, {"member": "n = 8 (Al28Sc12La8N48)", "r²SCAN+rVV10": 27.3, "r²SCAN": 23.2, "PBEsol": 30.3, "LDA": 31.5, "HSE06": 22.7}], "agreement": {"margin": 2.0, "all methods": {"on_each_member's_sign": {"agree": 3, "disagree": 0}, "on_each_pair's_order": {"agree": 3, "disagree": 0}}, "r²SCAN against r²SCAN+rVV10": {"on_each_member's_sign": {"agree": 3, "disagree": 0}, "on_each_pair's_order": {"agree": 3, "disagree": 0}, "mean_difference": -3.47, "mean_absolute_difference_as_percent_of_the_mean_size": 6.2, "mean_absolute_difference_in_changes_between_members_as_percent_of_their_mean_size": 3.4}, "PBEsol against r²SCAN+rVV10": {"on_each_member's_sign": {"agree": 3, "disagree": 0}, "on_each_pair's_order": {"agree": 3, "disagree": 0}, "mean_difference": -0.467, "mean_absolute_difference_as_percent_of_the_mean_size": 4.4, "mean_absolute_difference_in_changes_between_members_as_percent_of_their_mean_size": 12.9}, "LDA against r²SCAN+rVV10": {"on_each_member's_sign": {"agree": 3, "disagree": 0}, "on_each_pair's_order": {"agree": 3, "disagree": 0}, "mean_difference": 1.97, "mean_absolute_difference_as_percent_of_the_mean_size": 4.6, "mean_absolute_difference_in_changes_between_members_as_percent_of_their_mean_size": 10.3}, "HSE06 against r²SCAN+rVV10": {"on_each_member's_sign": {"agree": 3, "disagree": 0}, "on_each_pair's_order": {"agree": 3, "disagree": 0}, "mean_difference": -3.93, "mean_absolute_difference_as_percent_of_the_mean_size": 7.1, "mean_absolute_difference_in_changes_between_members_as_percent_of_their_mean_size": 3.4}}}, {"quantity": "the polarisation that reverses by the layered hexagonal structure, in μC/cm²", "methods_and_checks": ["DFT, from structures that the learned potential PET-MAD proposed. Each semilocal functional has its own relaxations, and any other method is a single point on those of r²SCAN+rVV10. A film is a bulk cell, strained from its own composition's stress-free wurtzite phase. The nearest checks against measurements follow, for r²SCAN+rVV10. The polarisation, against the remanent one of AlScN, AlBN, AlYN, AlGdN, GaScN and ZnMgO films: 7% off on 15 values (mark 10%); the changes are 37% off; 6 of 6 go the right way. This met our marks."], "members": [{"member": "n = 0 (Al36Sc12N48)", "r²SCAN+rVV10": 116.9, "r²SCAN": 117.2, "PBEsol": 115.6, "LDA": 116.6}, {"member": "n = 4 (Al32Sc12La4N48)", "r²SCAN+rVV10": 110.6, "r²SCAN": 110.8, "PBEsol": 109.0, "LDA": 110.1}, {"member": "n = 8 (Al28Sc12La8N48)", "r²SCAN+rVV10": 104.1, "r²SCAN": 104.0, "PBEsol": 102.4, "LDA": 103.7}], "agreement": {"margin": 0.3, "all methods": {"on_each_member's_sign": {"agree": 3, "disagree": 0}, "on_each_pair's_order": {"agree": 3, "disagree": 0}}, "r²SCAN against r²SCAN+rVV10": {"on_each_member's_sign": {"agree": 3, "disagree": 0}, "on_each_pair's_order": {"agree": 3, "disagree": 0}, "mean_difference": 0.133, "mean_absolute_difference_as_percent_of_the_mean_size": 0.2, "mean_absolute_difference_in_changes_between_members_as_percent_of_their_mean_size": 3.1}, "PBEsol against r²SCAN+rVV10": {"on_each_member's_sign": {"agree": 3, "disagree": 0}, "on_each_pair's_order": {"agree": 3, "disagree": 0}, "mean_difference": -1.53, "mean_absolute_difference_as_percent_of_the_mean_size": 1.4, "mean_absolute_difference_in_changes_between_members_as_percent_of_their_mean_size": 3.1}, "LDA against r²SCAN+rVV10": {"on_each_member's_sign": {"agree": 3, "disagree": 0}, "on_each_pair's_order": {"agree": 3, "disagree": 0}, "mean_difference": -0.4, "mean_absolute_difference_as_percent_of_the_mean_size": 0.4, "mean_absolute_difference_in_changes_between_members_as_percent_of_their_mean_size": 1.6}}}]}